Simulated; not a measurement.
{"title": "A matched pair for the selective deposition of HfO₂: Hf(NMe₂)₄, with SiMe₃(NMe₂) as the inhibitor, on Mo(110) and on HfO₂", "precursor": "Hf(NMe₂)₄ [tetrakis(dimethylamido)hafnium]", "inhibitor": "SiMe₃(NMe₂) [(dimethylamino)trimethylsilane]", "co-reactant": "H₂O [water]", "series": ["Selective deposition: Hf(NMe₂)₄ [tetrakis(dimethylamido)hafnium], after SiMe₃(NMe₂) [(dimethylamino)trimethylsilane], on two surfaces. The first is each member in turn, and the second is amorphous HfO₂ with 6.7 OH per nm²", "Selective deposition: each precursor, after SiMe₃(NMe₂) [(dimethylamino)trimethylsilane], on two surfaces. The first is bare Mo(110), and the second is amorphous HfO₂ with 6.7 OH per nm²", "Selective deposition: Hf(NMe₂)₄ [tetrakis(dimethylamido)hafnium], after each inhibitor, on two surfaces. The first is bare Mo(110), and the second is amorphous HfO₂ with 6.7 OH per nm²"], "method": "Plane-wave PAW DFT, on periodic slabs. Learned potentials quenched any glass and proposed the poses and paths, and r²SCAN+rVV10 refined the lowest, so it gives the structures, bond lengths and charges. The other functionals' energies are single points on those structures, with hybrids only where the slab has a gap. A lower pose or path may exist, and only a few sorts of first reaction were searched. On a layer those were up to three sorts at what is left of the surface, and one attack on the inhibitor.", "known_errors": "Such calculations failed our test of whether they predict a measured selectivity. A kinetic rule, which we fixed beforehand, turned their energies into a call of growth on one surface, on the other, or with no selectivity. It was right for 22 of 50 published cases (44%), where always saying “no selectivity” is right for 25. Of the 25 selective cases it got 6 and had 3 backwards, and it called 9 of the other 25 selective. Where all the functionals agreed it was right for 19 of 38. On 24 further cases it got 11, as does that same guess. This tests the slabs, the energies and that rule together, and says nothing of any one energy's accuracy. The simpler comparisons of rates that are given here weren't tested themselves, and neither they nor the methods' agreement should be read as a forecast of whether or where a film grows. Each surface is one small, ideal patch, which is taken to stay as it is. A rate is that of the most reactive site that was found, however scarce, so a face with few such sites can seem as reactive as one with many. Steps, grain boundaries, dirt, later reactions, the precursor's decomposition in the gas and the growth of nuclei are left out, so a ratio of first steps' rates isn't a film's selectivity. This method's transition states missed our check against measurements: r²SCAN+rVV10 put 18 of 19, mostly of small molecules on silicon and metals, lower against the gas than experiments do, and was off by 0.38 eV on average (76% of their mean size, or 3.7 decades in a rate at 250 °C), and rev-vdW-DF2 by 0.30 eV (59%). A second check judged r²SCAN+rVV10's mean errors by pass marks that we fixed beforehand. Its measurements are mostly of small molecules, and its desorptions mostly of weakly bound ones, near 200 K. The 55 free-energy barriers to desorption from metals were 22% off, mostly too high, which passes, but is no better than guessing one value for all (rev-vdW-DF2 was 30% off, mostly too low, and misses). Without Au and Ag r²SCAN+rVV10's error is 32%, which would miss. The 31 on bare oxides and graphite were 18% off, which passes (rev-vdW-DF2 was 29% off, and misses). The 20 prefactors of desorption were 1.5 decades off, mostly too high, which only just passes, but is no better than guessing one value for all. The 16 free-energy barriers to a first reaction on metals were 26% off, mostly too low, which misses (rev-vdW-DF2 was 26% off, mostly too low, and misses). The 14 free-energy barriers to a layer's decomposition on metals were 51% off, mostly too high, which misses, and is no better than guessing one value for all (rev-vdW-DF2 was 50% off, and misses). The worst was four times too high, in a perfect layer that left its fragments no free site, and 3 more layers gave no value. The 10 chances that a precursor reacts at a collision were 4.2 decades off, too high in 8, which misses, and is no better than guessing one value for all (rev-vdW-DF2 was 4.0 decades off, too high in 8, and misses). About half of those references are our estimates from the dose that saturates a face, whereas the calculation is for its best site. The 12 chances that H₂ or CH₄ reacts at a collision with a metal were 1.6 decades off, too high in 12, which passes (rev-vdW-DF2 was 1.0 decades off, too high in 10, and passes). The 43 full layers' densities were 27% off, which misses. On metals the outcome was right for 42 of 43 molecules that react on heating, and 18 of 27 that leave whole, which misses. Another 5 of its slowest cases hadn't ended. No rate was checked for a precursor of Mo, Ru or Hf, on a native oxide, or for any precursor on a layer.", "definitions": "Energies are electronic ones, in eV, with no zero-point term. A binding energy, a top and a reaction energy count from the surface and the molecule apart, and are negative where they lie lower. A reaction's top is its highest saddle, or what stands in for one, and its products may lie higher still. Its barrier is that top above the whole molecule's bound state, as it's given. No barrier was searched between that state and the gas or a path's start, so the desorption barrier is taken as the binding's size. A reaction's values are those of the site where its path was followed, and its product may lie lower at another. A table of the fastest reaction's rates takes each method's own fastest at each temperature. But on a layer each reaction's way in from the gas was followed too, and gives the top where it's the harder step. A layer's loss counts from the intact layer, with any co-reactant apart. It's that of one of the better-held molecules, so a weaker one may go sooner, and the last ones later. A method that has no value for it is given r²SCAN+rVV10's in the fates. Those and the uptakes are a freshly dosed layer's, before any co-reactant. A star marks what is bound to the surface, and ·H a molecule or ligand that has taken up a hydrogen.", "rates": {"about": "Rates are by transition-state theory, from each named method's energies on r²SCAN+rVV10's structures, with a value for each temperature. The spread is the range of the methods' logarithms. rev-vdW-DF2 and optB88-vdW are close kin, so their agreement shows little. Gases are ideal, with their translation, rigid rotation, symmetry number and spin. Calculated vibrations are r²SCAN+rVV10's harmonic ones, of the whole molecule and of the surface's light atoms that it engages. A small imaginary one counts as real, and any under 50 cm⁻¹ is raised to that. Estimated vibrations come from a rule of ours, which turns a gas's rigid motions into soft vibrations and is fitted to calculated ones, so their prefactors are only typical ones. On 919 calculated states, most of them outside that fit, it misses the free energy's thermal part by 12% on average (about 13-fold in a rate at 280 °C), and by far more with bulky ligands, so it's shifted to match a like calculated state where there is one. For a bulky precursor that is bonded or reacting on an insulator's layer, that shift instead comes from fits of ours to how tightly its structure is held, made on about 4,000 calculated states. With each face left out in turn, they miss those states' thermal part by 5% on average (about threefold in a rate at 250 °C). They're less sure in the most crowded states, and at a top that is no saddle. On a conductor's layer the same fits are used, and are less sure, since they were made on insulators. They're corrected there by half of their mean miss on the clean face, for that precursor or else for others. Every site is taken to cover 0.2 nm², to match the calculated one, to ignore its neighbours and to trap each molecule that strikes it while it's empty. Desorption follows from that by detailed balance. “At once” marks a constant over kT/h, about 10¹³ s⁻¹, where this theory fails and no spread is given. A reaction's rate is how fast an unreacted site is converted for good, if that were its only reaction. A product can fall back until its by-product leaves, or until a further step uses it up, which is assumed to take a second. Only the time that a site spends unreacted is counted, so a rate can exceed that step's. A layer's group that leaves as a molecule counts as lost only once it's in the gas. An H atom that splits off an arriving molecule on a metal is assumed not to return. The rate includes the wait for a molecule, so it can't exceed the collisions, and methods that all reach that limit may still differ on the barrier. Tunnelling, other conformers and a weakly bound molecule's free gliding are left out, so the spread isn't the whole error. These are single steps on an ideal face, and not rates of growth.", "celsius": [150, 250, 350], "pressures_Pa": {"precursor": 10, "inhibitor": 100, "co-reactant": 100}}, "surfaces": {"Mo(110)": {"is": "bare Mo(110)", "work_function_eV": {"r²SCAN+rVV10": 4.74}}, "HfO₂": {"is": "amorphous HfO₂ with 6.7 OH per nm²", "note": "This is one patch of 1.2 nm² of one glass, whose sites differ from each other and from other patches'.", "slab's_band_edges_from_the_vacuum_eV": {"r²SCAN+rVV10": {"highest_filled": -5.69, "lowest_empty": -1.4}, "HSE06-D3(BJ)": {"highest_filled": -6.39, "lowest_empty": -1.07}}}}, "precursor_on_the_clean_surfaces": {"Mo(110)": {"cell": "1.12 nm², 64 atoms before the gas, 3×3 k-points and 510 eV", "whole_molecule": {"held_by": "3 bonds between its Hf and the face's Mo and 3 bonds between its N and the face's Mo", "shortest_distances_Å": {"its Hf to the face's Mo": 2.95, "its N to the face's Mo": 2.3}, "its_most_stretched_bond": "Hf–N, by 7%", "bader_charge_of_the_bound_molecule_e": -0.42, "binding_energy_eV": {"r²SCAN+rVV10": -3.72, "rev-vdW-DF2": -3.24, "optB88-vdW": -3.25, "spread": "0.48 eV (13%)"}, "vibrations": "calculated", "desorption": {"log10_rate_constant_per_second": {"r²SCAN+rVV10": [-20.9, -12.5, -6.8], "rev-vdW-DF2": [-15.3, -7.9, -3.0], "optB88-vdW": [-15.4, -8.0, -3.0], "spread": [5.6, 4.6, 3.8]}}}, "fastest_reaction_by_r²SCAN+rVV10_at_250_C": {"equation": "Hf(NMe₂)₄ → C₈H₂₃HfN₄* + H*, by C–H scission", "sort": "scission of one of its C–H bonds", "lengths_at_its_top_Å": {"C–H, parting": 1.51}, "bader_charge_of_the_gas's_atoms_at_its_end_e": -1.26, "reaction_energy_eV": {"r²SCAN+rVV10": -4.46, "rev-vdW-DF2": -3.91, "optB88-vdW": -3.82, "spread": "0.64 eV (14%)"}, "vibrations": "calculated"}, "other_reactions": [{"equation": "Hf(NMe₂)₄ → Hf(NMe₂)₃* + NMe₂*", "doubts": ["Some of these results are doubtful; see the notes after them."], "r²SCAN+rVV10": {"reaction_energy_eV": -3.84}, "notes_on_the_results": {"doubts": ["At 250 °C its product mostly falls back.", "One of its bonds parts where no saddle was located, so its saddle is that of another stage."]}}]}, "HfO₂": {"cell": "1.19 nm², 105 atoms before the gas, 1×1 k-points and 540 eV", "doubts": ["Some of these results are doubtful; see the notes after them."], "whole_molecule": {"held_by": "1 bond between its Hf and the face's O, 1 bond between its N and the face's Hf and 1 hydrogen bond between its N and the face's H", "shortest_distances_Å": {"its Hf to the face's O": 2.13, "its N to the face's Hf": 2.33, "its N to the face's H": 1.88}, "its_most_stretched_bond": "Hf–N, by 11%", "bader_charge_of_the_bound_molecule_e": 0.07, "binding_energy_eV": {"r²SCAN+rVV10": -2.19, "rev-vdW-DF2": -1.83, "optB88-vdW": -2.14, "HSE06-D3(BJ)": -2.18, "ωB97M-V": -2.24, "spread": "0.41 eV (19%)"}, "vibrations": "calculated", "desorption": {"log10_rate_constant_per_second": {"r²SCAN+rVV10": [-2.5, 2.2, 5.5], "rev-vdW-DF2": [1.7, 5.7, 8.3], "optB88-vdW": [-1.9, 2.7, 5.9], "HSE06-D3(BJ)": [-2.4, 2.3, 5.5], "ωB97M-V": [-3.2, 1.7, 5.0], "spread": [4.9, 4.0, 3.3]}}}, "fastest_reaction_by_r²SCAN+rVV10_at_250_C": {"equation": "O–H* + Hf(NMe₂)₄ → O–Hf(NMe₂)₃* + HNMe₂", "doubts": ["Some of these results are doubtful; see the notes after them."], "sort": "exchange of its NMe₂ with the face's O–H", "lengths_at_its_top_Å": {"O–H, parting": 1.1, "H–N, forming": 1.5, "Hf–O, forming": 2.56}, "desorption_barrier_of_the_by_product_eV": {"r²SCAN+rVV10": 1.08, "rev-vdW-DF2": 0.94, "optB88-vdW": 1.08, "HSE06-D3(BJ)": 0.92, "ωB97M-V": 1.17, "spread": "0.25 eV (23%)"}, "vibrations": "calculated and estimated", "notes_on_the_results": {"doubts": ["Another proposed path, which might be lower, came to nothing in DFT."]}}, "other_reactions": [{"equation": "Hf(NMe₂)₄ → HfC₈H₂₄N₄(H)*, with what it took from the face in brackets", "no_result": "DFT followed it, but its top, its product or its rate was unsound, so its values are left out. As calculated it wasn't clearly faster than those that are given, though it might be."}, {"equation": "Hf(NMe₂)₄ → Hf(NMe₂)₃* + NMe₂*", "no_result": "DFT followed it, but its top, its product or its rate was unsound, so its values are left out. As calculated it wasn't clearly faster than those that are given, though it might be."}], "notes_on_the_results": {"doubts": ["The face has rearranged under the bound molecule, in that 1 of its Hf–O bonds parted. The binding includes that, and no barrier to it was searched for."]}}}, "inhibitor_on_the_clean_surfaces": {"Mo(110)": {"cell": "1.12 nm², 64 atoms before the gas, 3×3 k-points and 510 eV", "whole_molecule": {"held_by": "1 bond between its N and the face's Mo", "shortest_distances_Å": {"its N to the face's Mo": 2.45}, "its_most_stretched_bond": "Si–N, by 5%", "bader_charge_of_the_bound_molecule_e": -0.12, "binding_energy_eV": {"r²SCAN+rVV10": -1.33, "rev-vdW-DF2": -1.1, "optB88-vdW": -1.15, "spread": "0.23 eV (17%)"}, "vibrations": "calculated", "desorption": {"log10_prefactor_per_second_at_250_C": 18.6, "log10_rate_constant_per_second": {"r²SCAN+rVV10": [3.2, 6.1, 8.1], "rev-vdW-DF2": [5.9, 8.4, 10.0], "optB88-vdW": [5.3, 7.9, 9.6], "spread": [2.7, 2.3, 1.9]}}}, "fastest_reaction_by_r²SCAN+rVV10_at_250_C": {"equation": "SiMe₃(NMe₂) → C₅H₁₄NSi* + H*, by C–H scission", "doubts": ["Some of these results are doubtful; see the notes after them."], "sort": "scission of one of its C–H bonds", "lengths_at_its_top_Å": {"C–H, parting": 1.43}, "bader_charge_of_the_gas's_atoms_at_its_end_e": -1.11, "reaction_energy_eV": {"r²SCAN+rVV10": -2.35, "rev-vdW-DF2": -2.03, "optB88-vdW": -1.97, "spread": "0.38 eV (16%)"}, "vibrations": "calculated", "log10_prefactor_per_second_at_250_C": 12.0, "notes_on_the_results": {"doubts": ["Its reaction energy is that of a lower form of the product, to which no way was calculated."]}}, "other_reactions": [{"equation": "SiMe₃(NMe₂) → SiC₄H₁₂N* + CH₃*", "doubts": ["Some of these results are doubtful; see the notes after them."], "r²SCAN+rVV10": {"reaction_energy_eV": -2.36}, "notes_on_the_results": {"doubts": ["Its reaction energy is that of a lower form of the product, to which no way was calculated."]}}, {"equation": "SiMe₃(NMe₂) → SiMe₃* + NMe₂*", "doubts": ["Some of these results are doubtful; see the notes after them."], "r²SCAN+rVV10": {"reaction_energy_eV": -2.42}, "notes_on_the_results": {"doubts": ["No path was found.", "On its path the molecule comes near its periodic image, so the values include that contact."]}}]}, "HfO₂": {"cell": "1.19 nm², 105 atoms before the gas, 1×1 k-points and 540 eV", "whole_molecule": {"held_by": "1 bond between its N and the face's Hf", "shortest_distances_Å": {"its N to the face's Hf": 2.73}, "its_most_stretched_bond": "Si–N, by 4%", "bader_charge_of_the_bound_molecule_e": 0.02, "binding_energy_eV": {"r²SCAN+rVV10": -1.17, "rev-vdW-DF2": -0.89, "optB88-vdW": -1.18, "HSE06-D3(BJ)": -1.27, "ωB97M-V": -1.31, "spread": "0.42 eV (36%)"}, "vibrations": "calculated", "desorption": {"log10_prefactor_per_second_at_250_C": 19.3, "log10_rate_constant_per_second": {"r²SCAN+rVV10": [6.9, 9.3, 10.9], "rev-vdW-DF2": [10.4, 12.1, "at once"], "optB88-vdW": [6.9, 9.3, 10.9], "HSE06-D3(BJ)": [5.8, 8.4, 10.1], "ωB97M-V": [5.3, 8.0, 9.8], "spread": [5.1, 4.1, null]}}}, "fastest_reaction_by_r²SCAN+rVV10_at_250_C": {"equation": "O–H* + SiMe₃(NMe₂) → O–SiMe₃* + HNMe₂", "sort": "exchange of its NMe₂ with the face's O–H", "lengths_at_its_top_Å": {"O–H, parting": 1.67, "H–N, forming": 1.04, "Si–O, forming": 1.85}, "reaction_energy_with_the_by_product_in_the_gas_eV": {"r²SCAN+rVV10": -0.96, "rev-vdW-DF2": -0.85, "optB88-vdW": -0.94, "HSE06-D3(BJ)": -1.02, "ωB97M-V": -0.95, "spread": "0.17 eV (18%)"}, "desorption_barrier_of_the_by_product_eV": {"r²SCAN+rVV10": 0.95, "rev-vdW-DF2": 0.84, "optB88-vdW": 1.01, "HSE06-D3(BJ)": 0.97, "ωB97M-V": 0.93, "spread": "0.17 eV (18%)"}, "vibrations": "calculated", "log10_prefactor_per_second_at_250_C": 11.8}, "other_reactions": [{"equation": "SiMe₃(NMe₂) → SiMe₃* + NMe₂*, with further changes of bonds", "doubts": ["Some of these results are doubtful; see the notes after them."], "r²SCAN+rVV10": {"reaction_energy_eV": -1.41}, "notes_on_the_results": {"doubts": ["Bonds other than its own changed too, and the energies include that.", "Its reaction energy is that of a lower form of the product, to which no way was calculated."]}}]}}, "inhibitor_layers": {"Mo(110)": {"form": "a layer of SiC₅H₁₄N from SiMe₃(NMe₂), held by C–Mo and N–Mo bonds (SiMe₃(NMe₂) → SiC₅H₁₄N* + ½ H₂)", "molecules_in_the_cell": 3, "molecules_per_nm2": 2.0, "height_Å": 5.5, "bonds_to_the_face": {"C–Mo": {"for_each_molecule": 2.3, "mean_Å": 2.36}, "N–Mo": {"for_each_molecule": 1.0, "mean_Å": 2.44}}, "share_of_the_face_hidden_from_above": 0.82, "widest_opening_from_above_Å": 1.9, "widest_opening_with_one_missing_Å": 7.2, "energy_of_adding_the_first_eV": {"r²SCAN+rVV10": -1.64, "rev-vdW-DF2": -1.46, "optB88-vdW": -1.42, "spread": "0.22 eV (13%)"}, "loss_by_heat": {"equation": "C₅H₁₄NSi* → CH₂* + C₄H₁₂NSi*", "doubts": ["Only the scission of one of each molecule's Si–C bonds was searched. Its other bonds may part far sooner.", "Some of these results are doubtful; see the notes after them."], "reaction_energy_eV": {"r²SCAN+rVV10": -0.34, "rev-vdW-DF2": -0.27, "optB88-vdW": -0.13, "spread": "0.21 eV (62%)"}, "vibrations": "calculated and estimated", "log10_rate_of_crossing_its_top_per_molecule_per_second": {"r²SCAN+rVV10": [9.5, 10.1, 10.5], "rev-vdW-DF2": [9.8, 10.3, 10.7], "optB88-vdW": [8.6, 9.4, 9.9], "spread": [1.2, 0.9, 0.8]}, "notes_on_the_results": {"doubts": ["By r²SCAN+rVV10 at 250 °C its product mostly falls back, so its rate of crossing is an upper limit on its decomposing by this path.", "In C₅H₁₄NSi* → CH₂* + C₄H₁₂NSi* nothing was followed to the gas. Its products lie where the path ended, which may be far above their lowest places. So the molecule may decompose nearly as fast as it crosses that top."]}}, "loss_by_H₂O": {"equation": "C₅H₁₄NSi* + H₂O → SiMe₃(NMe₂) + OH*", "doubts": ["Some of these results are doubtful; see the notes after them."], "reaction_energy_with_the_by_product_in_the_gas_eV": {"r²SCAN+rVV10": 0.45, "rev-vdW-DF2": 0.39, "optB88-vdW": 0.39, "spread": "0.06 eV (13%)"}, "the_same_with_the_product_settled_to_a_lower_form_which_the_rates_do_not_use_eV": {"r²SCAN+rVV10": -0.12, "rev-vdW-DF2": -0.11, "optB88-vdW": -0.07, "spread": "0.05 eV (42%)"}, "vibrations": "calculated", "log10_rate_per_molecule_per_second": {"r²SCAN+rVV10": [1.1, 1.3, 1.6], "rev-vdW-DF2": [0.4, 0.8, 1.1], "optB88-vdW": [1.3, 1.5, 1.7], "spread": [0.9, 0.7, 0.6]}, "notes_on_the_results": {"doubts": ["This is of H₂O's binding. The face has rearranged under the bound molecule, in that 1 of its Mo–H and 1 of its Mo–C bonds parted. The binding includes that, and no barrier to it was searched for.", "The layer is crowded, in that its weakest molecule gains 0.4 eV less than a lone one in r²SCAN+rVV10. Any one molecule's loss can relieve that, so a fast loss may only thin the layer."]}}}, "HfO₂": {"height_Å": 3.5, "bonds_to_the_face": {"Si–O": {"for_each_molecule": 1.0, "mean_Å": 1.66}}, "share_of_the_face_hidden_from_above": 0.76, "widest_opening_from_above_Å": 3.5, "widest_opening_with_one_missing_Å": 5.1, "face's_protons_left_in_the_cell": {"O–H": 5}, "energy_of_adding_the_first_eV": {"r²SCAN+rVV10": -1.02, "rev-vdW-DF2": -0.89, "optB88-vdW": -1.01, "HSE06-D3(BJ)": -1.08, "ωB97M-V": -1.03, "spread": "0.19 eV (19%)"}, "loss_by_heat": {"equation": "C₃H₉OSi* + H* → C₃H₁₀OSi", "note": "In r²SCAN+rVV10 its top is crossed far faster than this, and the rate is set by the escape of what leaves.", "reaction_energy_with_the_by_product_adsorbed_eV": {"r²SCAN+rVV10": 0.79, "rev-vdW-DF2": 0.72, "optB88-vdW": 0.72, "HSE06-D3(BJ)": 0.78, "ωB97M-V": 0.82, "spread": "0.10 eV (13%)"}, "reaction_energy_with_the_by_product_in_the_gas_eV": {"r²SCAN+rVV10": 2.28, "rev-vdW-DF2": 2.02, "optB88-vdW": 2.25, "HSE06-D3(BJ)": 2.31, "ωB97M-V": 2.36, "spread": "0.34 eV (15%)"}, "vibrations": "calculated", "log10_rate_per_molecule_per_second": {"r²SCAN+rVV10": [-7.8, -2.8, 0.5], "rev-vdW-DF2": [-4.7, -0.3, 2.6], "optB88-vdW": [-7.4, 0.8], "HSE06-D3(BJ)": [-8.2, -3.1, 0.3], "ωB97M-V": [-8.7, -3.6, -0.1]}}, "loss_by_H₂O": {"equation": "C₃H₉OSi* + H₂O → C₃H₁₀OSi + OH*", "reaction_energy_with_the_by_product_in_the_gas_eV": {"r²SCAN+rVV10": 0.47, "rev-vdW-DF2": 0.45, "optB88-vdW": 0.6, "HSE06-D3(BJ)": 0.62, "ωB97M-V": 0.55, "spread": "0.17 eV (36%)"}, "vibrations": "calculated", "log10_rate_per_molecule_per_second": {"r²SCAN+rVV10": [0.6, 1.0, 1.1], "rev-vdW-DF2": [0.1, 0.3, 0.5], "optB88-vdW": [0.1, 0.5, 0.7], "HSE06-D3(BJ)": [-0.7, -0.3, 0.0], "ωB97M-V": [-0.4, 0.3, 0.5], "spread": [1.3, 1.3, 1.1]}}}}, "precursor_on_a_full_layer": {"Mo(110)": {"note": "These take the layer as given, though r²SCAN+rVV10 doesn't show it to stay at 150 or 250 or 350 °C.", "cell": "1.54 nm², with 151 atoms in the slab and its layer, 2×2 k-points and a cutoff of 510 eV", "whole_molecule": {"held_by": "no bond or hydrogen bond, going by distances", "shortest_distances_Å": {"its Hf to an inhibitor's H": 3.24}, "height_of_its_Hf_above_the_undisturbed_layer's_highest_heavy_atom_Å": 2.3, "bader_charge_of_the_bound_molecule_e": 0.0, "binding_energy_eV": {"r²SCAN+rVV10": -0.64, "rev-vdW-DF2": -0.49, "optB88-vdW": -0.78, "spread": "0.29 eV (45%)"}, "vibrations": "estimated", "desorption": {"log10_rate_constant_per_second": {"r²SCAN+rVV10": [12.8, "at once", "at once"], "rev-vdW-DF2": ["at once", "at once", "at once"], "optB88-vdW": [11.1, 12.7, "at once"]}}}, "fastest_reaction_by_r²SCAN+rVV10_at_250_C": {"equation": "Hf(NMe₂)₄ → C₈H₂₃HfN₄* + H*, by C–H scission", "doubts": ["Some of these results are doubtful; see the notes after them."], "sort": "scission of one of its C–H bonds", "lengths_at_its_top_Å": {"C–H, parting": 1.59}, "reaction_energy_eV": {"r²SCAN+rVV10": 0.09, "rev-vdW-DF2": 0.35, "optB88-vdW": 0.11, "spread": "0.26 eV"}, "vibrations": "estimated", "log10_prefactor_per_second_at_250_C": 11.5, "notes_on_the_results": {"doubts": ["By r²SCAN+rVV10 at 250 °C its H could return within a second, so its rate holds only if that H is carried off.", "Its saddle wasn't followed down to the reactants and the products.", "The search moved inhibitors by up to 2.4 Å across the face, and the energies include that. No barrier to those moves was calculated, so the layer may block more than this shows."]}}, "other_reactions": [{"equation": "Hf(NMe₂)₄ → Hf(NMe₂)₃* + NMe₂*", "doubts": ["Some of these results are doubtful; see the notes after them."], "r²SCAN+rVV10": {"reaction_energy_eV": 0.49}, "notes_on_the_results": {"doubts": ["At 250 °C its product mostly falls back.", "The search moved inhibitors by up to 2.7 Å across the face, and the energies include that. No barrier to those moves was calculated, so the layer may block more than this shows."]}}, {"equation": "[C₅H₁₄NSi]* + Hf(NMe₂)₄ → NMe₂* + [C₅H₁₄NSi]Hf(NMe₂)₃*, where the inhibitor's group is in square brackets", "r²SCAN+rVV10": {"reaction_energy_eV": -0.15}}]}, "HfO₂": {"note": "These take the layer as given, though r²SCAN+rVV10 doesn't show it to stay at 350 °C.", "cell": "1.19 nm², with 141 atoms in the slab and its layer, 1×1 k-points and a cutoff of 540 eV", "not_searched": ["The clean face's reaction Hf(NMe₂)₄ → Hf(NMe₂)₃* + NMe₂* wasn't searched here."], "whole_molecule": {"held_by": "no bond or hydrogen bond, going by distances", "shortest_distances_Å": {"its N to an inhibitor's H": 2.48}, "height_of_its_Hf_above_the_undisturbed_layer's_highest_heavy_atom_Å": 0.6, "bader_charge_of_the_bound_molecule_e": 0.01, "binding_energy_eV": {"r²SCAN+rVV10": -0.94, "rev-vdW-DF2": -0.76, "optB88-vdW": -1.22, "HSE06-D3(BJ)": -1.06, "ωB97M-V": -1.1, "spread": "0.46 eV (49%)"}, "vibrations": "estimated", "desorption": {"log10_prefactor_per_second_at_250_C": 19.1, "log10_rate_constant_per_second": {"r²SCAN+rVV10": [9.2, 11.1, 12.4], "rev-vdW-DF2": [11.4, 12.9, "at once"], "optB88-vdW": [5.9, 8.5, 10.1], "HSE06-D3(BJ)": [7.8, 10.0, 11.4], "ωB97M-V": [7.3, 9.6, 11.1], "spread": [5.5, 4.4, null]}}}, "fastest_reaction_by_r²SCAN+rVV10_at_250_C": {"equation": "Hf(NMe₂)₄ → HfC₈H₂₄N₄(H)*, with what it took from the face in brackets", "doubts": ["Some of these results are doubtful; see the notes after them."], "sort": "a reaction in which the face's O–H bond parts", "lengths_at_its_top_Å": {"O–H, parting": 1.2, "N–H, forming": 1.34}, "reaction_energy_eV": {"r²SCAN+rVV10": -0.79, "rev-vdW-DF2": -0.58, "optB88-vdW": -1.09, "HSE06-D3(BJ)": -0.82, "ωB97M-V": -0.91, "spread": "0.51 eV (65%)"}, "vibrations": "calculated and estimated", "log10_prefactor_per_second_at_250_C": 10.8, "notes_on_the_results": {"doubts": ["By r²SCAN+rVV10 at 250 °C its product mostly falls back, so its rate rests on the assumed further step, and would be higher if that is quicker.", "Its product has a HfC₈H₂₅N₄ with no bond to the face or the layer. Whether that would stay wasn't calculated."]}}, "other_reactions": [{"equation": "O–H* + Hf(NMe₂)₄ → O–Hf(NMe₂)₃* + HNMe₂", "doubts": ["Some of these results are doubtful; see the notes after them."], "notes_on_the_results": {"doubts": ["The search drew one of the face's own O atoms 2.1 Å up in the products, and the energies include that. No barrier to that was calculated.", "Other bonds changed too, or an inhibitor was pushed up, and the energies include that."]}}, {"equation": "O–[C₃H₉Si]* + Hf(NMe₂)₄ → O–Hf(NMe₂)₃* + [C₃H₉Si]NMe₂, where the inhibitor's group is in square brackets", "doubts": ["Some of these results are doubtful; see the notes after them."], "notes_on_the_results": {"doubts": ["Its saddle wasn't followed down to the reactants and the products.", "Other bonds changed too, or an inhibitor was pushed up, and the energies include that."]}}]}}, "precursor_on_a_layer_with_one_molecule_missing": {"Mo(110)": {"note": "These take the layer as given, though r²SCAN+rVV10 doesn't show it to stay at 150 or 250 or 350 °C.", "cell": "1.54 nm², with 130 atoms in the slab and its layer, 2×2 k-points and a cutoff of 510 eV", "not_searched": ["No further reaction was searched, since in the learned potential the precursor reacts freely with the face itself."], "whole_molecule": {"held_by": "bonding of its Hf to the face's Mo and bonding of its N to the face's Mo", "shortest_distances_Å": {"its Hf to the face's Mo": 2.94}, "height_of_its_Hf_above_the_undisturbed_layer's_highest_heavy_atom_Å": -2.1, "bader_charge_of_the_bound_molecule_e": -0.44, "binding_energy_eV": {"r²SCAN+rVV10": -2.48, "rev-vdW-DF2": -2.02, "optB88-vdW": -2.18, "spread": "0.46 eV (19%)"}, "vibrations": "estimated", "desorption": {"log10_prefactor_per_second_at_250_C": 24.4, "log10_rate_constant_per_second": {"r²SCAN+rVV10": [-4.6, 0.9, 4.7], "rev-vdW-DF2": [0.8, 5.3, 8.4], "optB88-vdW": [-1.1, 3.8, 7.1], "spread": [5.4, 4.4, 3.7]}}}, "fastest_reaction_by_r²SCAN+rVV10_at_250_C": {"equation": "Hf(NMe₂)₄ → C₈H₂₃HfN₄* + H*, by C–H scission", "sort": "scission of one of its C–H bonds", "lengths_at_its_top_Å": {"C–H, parting": 1.42}, "reaction_energy_eV": {"r²SCAN+rVV10": -2.88, "rev-vdW-DF2": -2.37, "optB88-vdW": -2.47, "spread": "0.51 eV (18%)"}, "vibrations": "estimated", "log10_prefactor_per_second_at_250_C": 12.9}}, "HfO₂": {"note": "These take the layer as given, though r²SCAN+rVV10 doesn't show it to stay at 350 °C.", "cell": "1.19 nm², with 129 atoms in the slab and its layer, 1×1 k-points and a cutoff of 540 eV", "not_searched": ["The clean face's reaction Hf(NMe₂)₄ → Hf(NMe₂)₃* + NMe₂* wasn't searched here."], "whole_molecule": {"held_by": "no bond or hydrogen bond, going by distances", "shortest_distances_Å": {"its H to the face's Hf": 2.69}, "height_of_its_Hf_above_the_undisturbed_layer's_highest_heavy_atom_Å": 0.2, "bader_charge_of_the_bound_molecule_e": 0.01, "binding_energy_eV": {"r²SCAN+rVV10": -1.04, "rev-vdW-DF2": -0.9, "optB88-vdW": -1.33, "HSE06-D3(BJ)": -1.25, "ωB97M-V": -1.15, "spread": "0.43 eV (41%)"}, "vibrations": "estimated", "desorption": {"log10_prefactor_per_second_at_250_C": 19.1, "log10_rate_constant_per_second": {"r²SCAN+rVV10": [8.1, 10.2, 11.6], "rev-vdW-DF2": [9.7, 11.5, 12.7], "optB88-vdW": [4.6, 7.4, 9.3], "HSE06-D3(BJ)": [5.6, 8.2, 9.9], "ωB97M-V": [6.8, 9.1, 10.7], "spread": [5.1, 4.1, 3.4]}}}, "other_reactions": [{"doubts": ["Its top is a structure with a sum of its reacting bonds' lengths held where, in DFT's own scan along that, the force on its spring changed sign.", "Some of these results are doubtful; see the notes after them."], "notes_on_the_results": {"doubts": ["Its top is a constrained structure, and no saddle.", "Other bonds changed too, or an inhibitor was pushed up, and the energies include that."]}}]}}, "comparison": {"about": "These are calculated steps on ideal slabs, and no forecast of whether or where a film grows, even where the methods agree. A rule that we built on such steps called 22 of 50 published cases of selective deposition rightly (44%), where always saying “no selectivity” gets 25. What follows comes from the same states as the rates above. The precursor's uptake is how often an empty site gains it for at least a second. Where the bound molecule stays that long, every collision is assumed to count, less any that a calculated saddle before that state turns back. Otherwise it's the collisions times the chance of its likeliest reaction that leaves its central atom there. It has a range where a product can fall back or carry that atom off, or where the whole molecule, if it ignored its neighbours, would fill most sites but leaves within a second, as the further step that uses that state up takes a second or no time. Where r²SCAN+rVV10 has a by-product leave within that second, its calculated exit is the further step, and gives no range. By our own criterion the inhibitor stays where a lone molecule takes the layer's form within 100 s at 100 Pa, and then can't return to the gas within a second. A form that loses an H to a metal, or an acidic one to a bare metallic nitride's N or a metal's adsorbed O (whose hop to the metal is assumed), stays instead unless it's over 0.2 eV uphill in free energy, with that H adsorbed or gone as H₂ at 0.1 Pa, and always where we lack the H's energy. The layer is then taken to be complete, unless heat removes one of its molecules, or takes one over the top of a scission on a metal (other than a β hydrogen's), within a second, which may only thin it, and the precursor then has no rate. Nor has it where a form that wouldn't last crosses such a top, or loses one of two fragments other than H, sooner than it returns to the gas. Otherwise, where no form stays the surface is taken to be clean, though a few molecules may still break there, and where only another form does, whose layer wasn't calculated, the precursor has no rate. A layer is full by our own cut-off on what a further molecule gains, and a missing molecule's site is as it was before the inhibitor came. Further bonds, cross-links and reactions of a molecule's leftover ligands are left out, and only a few sorts of loss were searched. A form that has given off a by-product is assumed not to return, though on a hydroxylated oxide it might, by taking a neighbouring OH's proton.", "the_inhibitor's_fate": {"Mo(110)": {"note": "These leave out a possible way of decomposing, which wasn't searched.", "r²SCAN+rVV10": ["thins or decomposes", "thins or decomposes", "thins or decomposes"], "rev-vdW-DF2": ["thins or decomposes", "thins or decomposes", "thins or decomposes"], "optB88-vdW": ["thins or decomposes", "thins or decomposes", "thins or decomposes"]}, "HfO₂": {"r²SCAN+rVV10": ["stays", "stays", "thins or decomposes"], "rev-vdW-DF2": ["stays", "stays", "thins or decomposes"], "optB88-vdW": ["stays", "stays", "thins or decomposes"], "HSE06-D3(BJ)": ["stays", "stays", "thins or decomposes"], "ωB97M-V": ["stays", "stays", "stays"]}}, "log10_of_the_precursor's_uptake_on_Mo(110)_over_that_on_HfO₂": {"without the inhibitor": {"r²SCAN+rVV10": [0.0, 0.0, 0.0], "rev-vdW-DF2": [0.0, 0.0, 0.2], "optB88-vdW": [0.0, 0.0, 0.0], "spread": [0.0, 0.0, 0.2]}}, "at_250_C": {"the inhibitor": "By r²SCAN+rVV10, on Mo(110) the inhibitor thins or decomposes, and on HfO₂ it stays. On Mo(110) heat breaks up a better-held molecule of the layer in very roughly 10^-10 s (C₅H₁₄NSi* → CH₂* + C₄H₁₂NSi*, -0.3 eV), though its fragments may rejoin. What that leaves can differ from the calculated gap. On Mo(110) H₂O removes a better-held molecule of the layer in about 10^-1 s (C₅H₁₄NSi* + H₂O → SiMe₃(NMe₂) + OH*, +0.4 eV), which may only thin it, as it's crowded. What that leaves can differ from the calculated gap. On HfO₂ heat removes a better-held molecule of the layer in about 10^3 s (C₃H₉OSi* + H* → C₃H₁₀OSi, +2.3 eV). What that leaves can differ from the calculated gap. On HfO₂ H₂O removes a better-held molecule of the layer in about 10^-1 s (C₃H₉OSi* + H₂O → C₃H₁₀OSi + OH*, +0.5 eV). What that leaves can differ from the calculated gap. On HfO₂ one more molecule would still lower the free energy, by about 0.8 eV, so a real layer is probably denser, and may block better. The film's own surface is like HfO₂, so in this model further doses of the inhibitor would fare on the film as they do there.", "without the inhibitor": "By r²SCAN+rVV10, on Mo(110) the precursor binds by 3.7 eV and stays, and is assumed to be taken up at every collision, which is an upper limit, as any barrier on its way in is left out. On HfO₂ the precursor is taken up by reacting (O–H* + Hf(NMe₂)₄ → O–Hf(NMe₂)₃* + HNMe₂), at about 10^4 s⁻¹. Its calculated uptake is within tenfold on the two by all 3 methods. It's over 1 s⁻¹ on both by all 3 methods."}}, "run_times": {"about": "Measured hours of all the calculations that this pair draws on, most of which other records share. A card is a GPU.", "programs": ["dft", "dft", "PET-MAD-S 1.6.0", "simple-dftd3 1.7"], "r²SCAN+rVV10": {"core_hours": 1726.45}, "rev-vdW-DF2": {"core_hours": 144.2}, "optB88-vdW": {"core_hours": 154.54}, "HSE06-D3(BJ)": {"core_hours": 12.44, "card_hours": 0.41}, "ωB97M-V": {"core_hours": 35.39, "card_hours": 0.89}, "searches, and other runs": {"core_hours": 743.92, "card_hours": 0.35}}}